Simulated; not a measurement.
{"material": "Li(110) on La₂SiO₅(−101) (X1 oxyorthosilicate structure)", "family": "metal films on ceramics with which they would react", "design": {"metal": "Li(110)", "substrate": "La2SiO5(-101)"}, "interface": "Li(110) on La₂SiO₅(−101) (X1 oxyorthosilicate structure)", "metal_structure": "bcc", "model": "A clean film on a clean face, at 0 K. It is strained to a common cell with at least six of its atoms to a layer, and never to a smaller one or a multiple of that, even where the two lattices match, so it usually meets the face at many different sites. The work of adhesion is the work to part them, or twice the metal's surface energy if that is less. The contact angle follows from it by the Young–Dupré equation.", "method": "r²SCAN+rVV10 with PAW at 450 eV, in the DFT code. The learned potential PET-MAD searched for the face's reconstruction and the film's placing, and DFT relaxed the lowest that it found, with the ceramic's lower half held and the film's outer layers rigid. There is no dipole correction. Each material's crystal and surface energy, and an insulator's band edges, were calculated once beforehand, and aren't among this design's timed runs.", "check_against_measurements": {"summary": "This method failed its check. On 45 pairs that would react, changes in the work of adhesion were 1.3 J/m² from those of liquid drops, mostly read at second hand, where 0.45 was allowed and predicting none gives 0.94. Under half of the large changes had the right sign. The drops' works were divided by 0.78, for temperature. A real drop lies on the products of its reaction, while this film lies on the unreacted crystal. The angle was not scored, and the height and any barrier are unchecked.", "properties": {}}, "caution": "Some of these results are doubtful; see the notes after them.", "work_of_adhesion_J_per_m2": 0.88, "work_to_part_J_per_m2": 0.88, "work_to_part_before_sides_relax_J_per_m2": 1.26, "work_to_part_by_PET_MAD_J_per_m2": 0.77, "given_back_as_sides_relax_J_per_m2": {"film": 0.23, "ceramic": 0.15}, "contact_angle_degrees": 53, "metal_surface_energy_J_per_m2": 0.55, "ceramic_surface_energy_mean_of_both_faces_J_per_m2": 0.92, "first_layer_above_highest_ceramic_atom_angstrom": 1.54, "first_layer_to_nearest_ceramic_atom": {"Li–O": {"least_angstrom": 1.86, "mean_angstrom": 2.46, "film_atoms": 17, "film_atoms_near_the_least": 12, "near_means_within_angstrom": 0.35}, "Li–La": {"least_angstrom": 3.05, "mean_angstrom": 3.47, "film_atoms": 17, "film_atoms_near_the_least": 10, "near_means_within_angstrom": 0.35}, "Li–Si": {"least_angstrom": 2.76, "mean_angstrom": 3.71, "film_atoms": 17, "film_atoms_near_the_least": 5, "near_means_within_angstrom": 0.35}}, "in_the_top_angstrom_of_a_cell_of_the_bare_face": "5 O and 2 La", "area_angstrom2": 144.9, "film_principal_strains": [0.042, -0.0418], "angle_as_laid_between_film_shortest_in_plane_bond_and_face_shortest_repeat_degrees": 10.5, "k_mesh": [2, 2, 1], "electron_barrier_with_HSE06_edges_eV": 1.5, "ceramic_HSE06_gap_on_its_mesh_eV": 6.28, "barrier_range_over_the_middle_atoms_eV": 0.35, "barrier_definition": "The bulk's HSE06 conduction edge, lined up on the electrostatic potential at the slab's middle atoms, less the slab's r²SCAN+rVV10 Fermi level. The range is the span of those atoms' line-ups. That span is between single sites of a thin, relaxed slab, and isn't the mean's error. In 173 test designs the innermost atoms alone moved the mean by at most about 0.25 eV.", "bulk_HSE06_and_r2SCAN_edges_seconds_on_16_CPUs": 377, "crystals": ["La₂SiO₅ is indexed in P21/c, with a = 9.288 Å, b = 7.463 Å, c = 7.031 Å, β = 108.5°, as DFT relaxed it. It started from the Materials Project's entry mp-5152, which PET-MAD relaxed first."], "structure_relaxed_by_PET_MAD": {"cell_angstrom": [[-9.705, 7.463, 0.0], [-9.705, -7.463, 0.0], [0.0, 0.0, 31.87]], "elements": ["O", "O", "O", "O", "O", "O", "O", "O", "O", "O", "La", "La", "La", "La", "Si", "Si", "Si", "Si", "La", "La", "La", "La", "O", "O", "O", "O", "O", "O", "O", "O", "O", "O", "O", "O", "O", "O", "O", "O", "O", "O", "O", "O", "La", "La", "La", "La", "Si", "Si", "Si", "Si", "La", "La", "La", "La", "O", "O", "O", "O", "O", "O", "O", "O", "O", "O", "O", "O", "O", "O", "O", "O", "O", "O", "O", "O", "La", "La", "La", "La", "Si", "Si", "Si", "Si", "La", "La", "La", "La", "O", "O", "O", "O", "O", "O", "O", "O", "O", "O", "O", "O", "O", "O", "O", "O", "O", "O", "O", "O", "La", "La", "La", "La", "Si", "Si", "Si", "Si", "La", "La", "La", "La", "O", "O", "O", "O", "O", "O", "O", "O", "O", "O", "Li", "Li", "Li", "Li", "Li", "Li", "Li", "Li", "Li", "Li", "Li", "Li", "Li", "Li", "Li", "Li", "Li", "Li", "Li", "Li", "Li", "Li", "Li", "Li", "Li", "Li", "Li", "Li", "Li", "Li", "Li", "Li", "Li", "Li", "Li", "Li", "Li", "Li", "Li", "Li", "Li", "Li", "Li", "Li", "Li", "Li", "Li", "Li", "Li", "Li", "Li", "Li", "Li", "Li", "Li", "Li", "Li", "Li", "Li", "Li", "Li", "Li", "Li", "Li", "Li", "Li", "Li", "Li"], "positions_angstrom": [[-1.15, 0.616, 5.5], [-10.854, 0.616, 5.5], [-14.304, -3.569, 5.762], [-14.304, 3.894, 5.762], [-7.136, 2.738, 5.928], [-7.136, -4.725, 5.928], [-12.169, -1.864, 6.047], [-2.465, -1.864, 6.047], [-16.858, -0.92, 6.165], [-7.154, -0.92, 6.165], [-12.216, -4.778, 6.361], [-12.216, 2.685, 6.361], [-8.574, 0.905, 6.425], [-8.574, -6.558, 6.425], [-11.404, -0.537, 6.542], [-1.699, -0.537, 6.542], [-5.698, 3.066, 6.633], [-15.403, 3.066, 6.633], [-8.412, 4.7, 6.858], [-8.412, -2.763, 6.858], [-14.547, -1.312, 6.825], [-4.842, -1.312, 6.825], [-9.968, -4.585, 7.126], [-9.968, 2.878, 7.126], [-4.922, 1.775, 7.206], [-14.626, 1.775, 7.206], [-10.046, -0.945, 7.402], [-10.046, 6.518, 7.402], [-2.771, 0.322, 7.454], [-12.476, 0.322, 7.454], [-6.142, 4.211, 7.765], [-6.142, -3.252, 7.765], [-12.368, -4.26, 8.635], [-12.368, 3.203, 8.635], [-15.762, -0.319, 8.937], [-6.057, -0.319, 8.937], [-8.469, 0.986, 8.927], [-8.469, -6.477, 8.927], [-13.64, -1.86, 9.116], [-3.936, -1.86, 9.116], [-8.627, 4.664, 9.195], [-8.627, -2.799, 9.195], [-3.975, 1.092, 9.443], [-13.679, 1.092, 9.443], [-10.063, -4.665, 9.576], [-10.063, 2.798, 9.576], [-12.899, -3.145, 9.734], [-12.899, 4.318, 9.734], [-7.126, 0.577, 9.789], [-16.83, 0.577, 9.789], [-9.979, -0.926, 9.946], [-9.979, 6.537, 9.946], [-16.055, -2.574, 10.086], [-6.35, -2.574, 10.086], [-1.666, 0.945, 10.34], [-11.371, 0.945, 10.34], [-6.379, 1.868, 10.385], [-16.083, 1.868, 10.385], [-11.535, -2.76, 10.556], [-11.535, 4.703, 10.556], [-13.946, -4.008, 10.637], [-13.946, 3.455, 10.637], [-17.392, -0.508, 10.896], [-7.688, -0.508, 10.896], [-4.14, 0.536, 11.913], [-13.828, 0.506, 11.85], [-7.591, 4.012, 12.143], [-7.565, -3.483, 12.168], [-9.985, -4.703, 12.192], [-9.994, 2.772, 12.247], [-15.127, -1.877, 12.362], [-5.453, -1.826, 12.412], [-10.12, -0.921, 12.441], [-10.139, 6.512, 12.431], [-5.438, 2.618, 12.652], [-15.175, 2.589, 12.654], [-1.834, 0.935, 12.76], [-11.552, 0.949, 12.74], [-14.375, -0.589, 12.938], [-4.684, -0.554, 13.018], [-8.632, 3.158, 13.061], [-8.638, -4.344, 13.048], [-11.448, -2.784, 13.091], [-11.489, 4.677, 13.153], [-17.596, -1.128, 13.231], [-7.848, -1.107, 13.274], [-12.867, -4.652, 13.57], [-12.942, 2.808, 13.582], [-7.872, 1.889, 13.689], [-7.937, -5.65, 13.67], [-13.033, -0.982, 13.797], [-3.334, -0.972, 13.849], [-5.726, 0.306, 13.944], [-15.426, 0.3, 13.821], [-9.159, 4.288, 14.147], [-9.2, -3.22, 14.118], [-5.589, 3.293, 15.035], [-5.75, -4.406, 15.143], [-18.748, -0.338, 15.387], [-9.01, -0.227, 15.442], [-1.743, 0.944, 15.389], [-11.451, 0.972, 15.334], [-16.483, -1.714, 15.526], [-7.003, -1.991, 15.485], [-11.526, -2.722, 15.584], [-11.608, 4.644, 15.609], [-6.894, 1.312, 15.944], [-16.551, 0.936, 15.845], [-12.973, -4.625, 15.908], [-13.07, 2.789, 15.932], [-6.065, 4.44, 16.135], [-6.217, -3.21, 16.182], [-10.132, -6.964, 16.267], [-10.103, 0.705, 16.23], [-12.885, -0.891, 16.279], [-3.285, -0.904, 16.387], [-9.399, 4.763, 16.458], [-9.33, -2.549, 16.383], [-4.609, 1.067, 16.787], [-14.362, 0.873, 16.755], [-9.4, 2.091, 16.684], [-9.468, -5.697, 17.021], [-14.377, -2.691, 16.938], [-4.785, -2.774, 16.856], [-7.153, 3.61, 17.032], [-7.258, -3.87, 17.276], [-10.633, -0.24, 17.491], [-1.018, -0.619, 17.326], [-28.86, 2.144, 18.557], [-25.932, -0.238, 19.364], [-26.414, 3.389, 18.862], [-26.835, 6.566, 19.277], [-23.044, -0.815, 20.118], [-23.833, 1.512, 18.622], [-23.921, 4.985, 18.827], [-24.316, 8.421, 18.626], [-20.365, -1.113, 19.107], [-20.294, 1.722, 18.685], [-20.913, 4.558, 19.426], [-21.389, 7.764, 19.062], [-17.88, 2.235, 18.274], [-17.246, 4.455, 19.043], [-28.743, -0.575, 18.955], [-24.222, -3.022, 18.708], [-21.596, -3.859, 19.518], [-30.15, 1.792, 21.509], [-26.864, -1.72, 21.547], [-27.408, 1.439, 21.214], [-28.322, 4.451, 20.971], [-24.23, -2.634, 21.524], [-24.576, 1.024, 21.608], [-25.394, 4.07, 21.478], [-25.417, 7.011, 21.54], [-21.259, -2.355, 21.751], [-21.447, 0.764, 21.527], [-22.608, 3.344, 21.233], [-22.728, 6.407, 21.271], [-18.717, 0.118, 21.467], [-19.326, 3.221, 21.371], [-19.926, 6.295, 21.616], [-16.5, 2.433, 21.241], [-13.58, 1.997, 21.312], [-29.08, 3.102, 23.914], [-25.654, -0.41, 23.914], [-26.225, 2.663, 23.914], [-26.796, 5.736, 23.914], [-22.8, -0.849, 23.914], [-23.371, 2.224, 23.914], [-23.942, 5.297, 23.914], [-24.513, 8.37, 23.914], [-19.946, -1.288, 23.914], [-20.517, 1.785, 23.914], [-21.087, 4.858, 23.914], [-21.658, 7.931, 23.914], [-17.662, 1.346, 23.914], [-18.233, 4.419, 23.914], [-28.509, 0.029, 23.914], [-25.084, -3.483, 23.914], [-22.229, -3.922, 23.914], [-30.221, 1.785, 26.37], [-26.796, -1.727, 26.37], [-27.367, 1.346, 26.37], [-27.938, 4.419, 26.37], [-23.942, -2.166, 26.37], [-24.513, 0.907, 26.37], [-25.084, 3.98, 26.37], [-25.654, 7.053, 26.37], [-21.088, -2.605, 26.37], [-21.658, 0.468, 26.37], [-22.229, 3.541, 26.37], [-22.8, 6.614, 26.37], [-18.804, 0.029, 26.37], [-19.375, 3.102, 26.37], [-19.946, 6.175, 26.37], [-16.52, 2.663, 26.37], [-13.666, 2.224, 26.37]]}, "structure_relaxed_by_DFT": {"cell_angstrom": [[-9.705, 7.463, 0.0], [-9.705, -7.463, 0.0], [0.0, 0.0, 31.87]], "elements": ["O", "O", "O", "O", "O", "O", "O", "O", "O", "O", "La", "La", "La", "La", "Si", "Si", "Si", "Si", "La", "La", "La", "La", "O", "O", "O", "O", "O", "O", "O", "O", "O", "O", "O", "O", "O", "O", "O", "O", "O", "O", "O", "O", "La", "La", "La", "La", "Si", "Si", "Si", "Si", "La", "La", "La", "La", "O", "O", "O", "O", "O", "O", "O", "O", "O", "O", "O", "O", "O", "O", "O", "O", "O", "O", "O", "O", "La", "La", "La", "La", "Si", "Si", "Si", "Si", "La", "La", "La", "La", "O", "O", "O", "O", "O", "O", "O", "O", "O", "O", "O", "O", "O", "O", "O", "O", "O", "O", "O", "O", "La", "La", "La", "La", "Si", "Si", "Si", "Si", "La", "La", "La", "La", "O", "O", "O", "O", "O", "O", "O", "O", "O", "O", "Li", "Li", "Li", "Li", "Li", "Li", "Li", "Li", "Li", "Li", "Li", "Li", "Li", "Li", "Li", "Li", "Li", "Li", "Li", "Li", "Li", "Li", "Li", "Li", "Li", "Li", "Li", "Li", "Li", "Li", "Li", "Li", "Li", "Li", "Li", "Li", "Li", "Li", "Li", "Li", "Li", "Li", "Li", "Li", "Li", "Li", "Li", "Li", "Li", "Li", "Li", "Li", "Li", "Li", "Li", "Li", "Li", "Li", "Li", "Li", "Li", "Li", "Li", "Li", "Li", "Li", "Li", "Li"], "positions_angstrom": [[-1.15, 0.616, 5.5], [-10.854, 0.616, 5.5], [-14.304, -3.569, 5.762], [-14.304, 3.894, 5.762], [-7.136, 2.738, 5.928], [-7.136, -4.725, 5.928], [-12.169, -1.864, 6.047], [-2.465, -1.864, 6.047], [-16.858, -0.92, 6.165], [-7.154, -0.92, 6.165], [-12.216, -4.778, 6.361], [-12.216, 2.685, 6.361], [-8.574, 0.905, 6.425], [-8.574, -6.558, 6.425], [-11.404, -0.537, 6.542], [-1.699, -0.537, 6.542], [-5.698, 3.066, 6.633], [-15.403, 3.066, 6.633], [-8.412, 4.7, 6.858], [-8.412, -2.763, 6.858], [-14.547, -1.312, 6.825], [-4.842, -1.312, 6.825], [-9.968, -4.585, 7.126], [-9.968, 2.878, 7.126], [-4.922, 1.775, 7.206], [-14.626, 1.775, 7.206], [-10.046, -0.945, 7.402], [-10.046, 6.518, 7.402], [-2.771, 0.322, 7.454], [-12.476, 0.322, 7.454], [-6.142, 4.211, 7.765], [-6.142, -3.252, 7.765], [-12.368, -4.26, 8.635], [-12.368, 3.203, 8.635], [-15.762, -0.319, 8.937], [-6.057, -0.319, 8.937], [-8.469, 0.986, 8.927], [-8.469, -6.477, 8.927], [-13.64, -1.86, 9.116], [-3.936, -1.86, 9.116], [-8.627, 4.664, 9.195], [-8.627, -2.799, 9.195], [-3.975, 1.092, 9.443], [-13.679, 1.092, 9.443], [-10.063, -4.665, 9.576], [-10.063, 2.798, 9.576], [-12.899, -3.145, 9.734], [-12.899, 4.318, 9.734], [-7.126, 0.577, 9.789], [-16.83, 0.577, 9.789], [-9.979, -0.926, 9.946], [-9.979, 6.537, 9.946], [-16.055, -2.574, 10.086], [-6.35, -2.574, 10.086], [-1.666, 0.945, 10.34], [-11.371, 0.945, 10.34], [-6.379, 1.868, 10.385], [-16.083, 1.868, 10.385], [-11.535, -2.76, 10.556], [-11.535, 4.703, 10.556], [-13.946, -4.008, 10.637], [-13.946, 3.455, 10.637], [-17.392, -0.508, 10.896], [-7.688, -0.508, 10.896], [-4.117, 0.512, 11.86], [-13.82, 0.482, 11.818], [-7.577, 3.995, 12.093], [-7.557, -3.469, 12.116], [-9.972, -4.716, 12.135], [-9.976, 2.735, 12.175], [-15.134, -1.893, 12.332], [-5.442, -1.846, 12.361], [-10.128, -0.927, 12.39], [-10.14, 6.505, 12.379], [-5.44, 2.584, 12.658], [-15.179, 2.565, 12.663], [-1.822, 0.927, 12.784], [-11.554, 0.935, 12.764], [-14.378, -0.606, 12.919], [-4.67, -0.575, 12.971], [-8.618, 3.125, 13.004], [-8.625, -4.342, 12.995], [-11.445, -2.789, 13.111], [-11.478, 4.661, 13.158], [-17.581, -1.148, 13.236], [-7.838, -1.094, 13.278], [-12.85, -4.662, 13.538], [-12.918, 2.789, 13.552], [-7.848, 1.854, 13.619], [-7.901, -5.643, 13.602], [-13.041, -0.988, 13.789], [-3.323, -0.979, 13.816], [-5.717, 0.302, 13.877], [-15.446, 0.289, 13.777], [-9.153, 4.24, 14.096], [-9.192, -3.24, 14.08], [-5.599, 3.295, 14.979], [-5.727, -4.384, 15.073], [-18.756, -0.336, 15.274], [-9.018, -0.247, 15.354], [-1.725, 0.971, 15.359], [-11.439, 0.967, 15.316], [-16.538, -1.742, 15.478], [-6.973, -1.975, 15.42], [-11.53, -2.719, 15.538], [-11.6, 4.643, 15.548], [-6.887, 1.287, 15.944], [-16.566, 0.987, 15.845], [-12.99, -4.62, 15.907], [-13.061, 2.782, 15.94], [-6.082, 4.433, 16.077], [-6.196, -3.196, 16.117], [-10.1, -6.965, 16.199], [-10.078, 0.681, 16.188], [-12.871, -0.894, 16.326], [-3.264, -0.904, 16.397], [-9.374, 4.744, 16.425], [-9.316, -2.572, 16.373], [-4.604, 1.058, 16.72], [-14.376, 0.873, 16.674], [-9.346, 2.05, 16.639], [-9.368, -5.725, 16.935], [-14.397, -2.684, 16.873], [-4.771, -2.78, 16.811], [-7.139, 3.581, 16.988], [-7.242, -3.898, 17.175], [-10.586, -0.278, 17.437], [-0.973, -0.62, 17.259], [-28.862, 2.14, 18.53], [-25.897, -0.222, 19.362], [-26.436, 3.39, 18.833], [-26.827, 6.593, 19.284], [-22.999, -0.82, 20.106], [-23.817, 1.487, 18.606], [-23.955, 4.938, 18.804], [-24.299, 8.441, 18.598], [-20.333, -1.126, 19.05], [-20.29, 1.71, 18.632], [-20.926, 4.51, 19.415], [-21.348, 7.777, 19.047], [-17.869, 2.234, 18.304], [-17.068, 4.456, 18.97], [-28.721, -0.613, 18.957], [-24.056, -3.001, 18.685], [-21.495, -3.903, 19.483], [-30.139, 1.765, 21.504], [-26.916, -1.738, 21.499], [-27.424, 1.428, 21.194], [-28.302, 4.457, 20.976], [-24.263, -2.606, 21.497], [-24.582, 1.034, 21.593], [-25.399, 4.05, 21.463], [-25.402, 7.002, 21.518], [-21.242, -2.356, 21.722], [-21.421, 0.808, 21.454], [-22.621, 3.37, 21.227], [-22.745, 6.441, 21.198], [-18.722, 0.122, 21.436], [-19.27, 3.225, 21.316], [-19.96, 6.284, 21.613], [-16.466, 2.404, 21.181], [-13.586, 2.042, 21.251], [-29.081, 3.103, 23.904], [-25.656, -0.408, 23.904], [-26.227, 2.664, 23.904], [-26.798, 5.737, 23.904], [-22.802, -0.848, 23.904], [-23.372, 2.225, 23.904], [-23.943, 5.298, 23.904], [-24.514, 8.371, 23.904], [-19.947, -1.286, 23.904], [-20.518, 1.786, 23.904], [-21.089, 4.859, 23.904], [-21.66, 7.932, 23.904], [-17.664, 1.348, 23.904], [-18.235, 4.42, 23.904], [-28.51, 0.03, 23.904], [-25.085, -3.482, 23.904], [-22.231, -3.92, 23.904], [-30.223, 1.786, 26.36], [-26.798, -1.726, 26.36], [-27.368, 1.347, 26.36], [-27.939, 4.42, 26.36], [-23.943, -2.164, 26.36], [-24.514, 0.908, 26.36], [-25.085, 3.981, 26.36], [-25.656, 7.054, 26.36], [-21.089, -2.604, 26.36], [-21.66, 0.469, 26.36], [-22.231, 3.542, 26.36], [-22.802, 6.615, 26.36], [-18.806, 0.03, 26.36], [-19.376, 3.103, 26.36], [-19.947, 6.176, 26.36], [-16.522, 2.664, 26.36], [-13.668, 2.225, 26.36]]}, "notes_on_the_results": {"warnings": ["The first layer's atoms have moved sideways against one another by 0.7 Å in rms, so that layer has turned or rearranged under the rest of the film, and the results are for that structure. In PET-MAD this placing takes 0.77 J/m² to part, against a median of 0.76 for all 16.", "The ceramic's top, from which the height is taken, is at its highest O, and 0.21 Å above the bare face's. Of the atoms in its outer 1 Å, 5 of 10 O have risen by 0.12 to 0.26 Å. The rest have kept their heights within 0.1 Å.", "By PET-MAD's energies of known phases, these two would react, by 0.20 eV an atom. This is their contact before any new phase has grown."]}, "run_times": ["search of a film's placings with PET-MAD (196 atoms): 158 s on 16 vCPUs (Intel Xeon).", "r²SCAN+rVV10 relaxation of a slab, 5 runs (68 to 196 atoms): 23 to 784 s each on 16 vCPUs (AMD EPYC, Intel Xeon).", "r²SCAN+rVV10 levels of a slab (196 atoms): 71 s on 16 vCPUs (AMD EPYC)."]}